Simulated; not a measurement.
{"formula": "Ag2ZnGaS4", "space_group": "I-4", "property": "Bader charges", "method": {"name": "r²SCAN, with Bader's analysis of the density", "program": "our DFT code", "known_error": "In our tests on over 100 crystals, our DFT code's and VASP's mean charges of an element differed by 0.01 e in the median, and by about 0.3 e at most, in perchlorates, where our DFT code's match a calculation with all the electrons."}, "notes": ["A Bader charge is not an oxidation state: in a salt it's usually smaller, and in an alloy it also counts how the atoms share the space.", "Our own script averages the atoms' charges, and gives any maximum of the density on a bond between two like atoms of a non-metal or metalloid to those atoms.", "Electrons between the atoms, as in an electride, count as an atom's unless the density has a maximum there."], "values": {"mean_charges_e": {"Ag": 0.49, "Zn": 0.96, "Ga": 1.32, "S": -0.81}, "mean_basin_volumes_Å3": {"Ag": 21.1, "Zn": 13.1, "Ga": 12.5, "S": 25.6}}, "structure": {"cell": {"a": 5.707, "c": 10.451}, "sites": [["Ag", "2a", 0, 0, 0], ["Ag", "2c", 0, 0.5, 0.25], ["Zn", "2b", 0, 0, 0.5], ["Ga", "2d", 0, 0.5, 0.75], ["S", "8g", 0.2189, 0.2541, 0.6263]], "relaxed_in": "r²SCAN", "starting_structure": "a calculated one from the Alexandria database"}, "ground_state": {"method": "r²SCAN", "program": "our DFT code", "energy_above_hull_meV_per_atom": 68, "magnetic_order": "none"}, "run_times": {"this_property": ["Our DFT code, r²SCAN single point with Bader charges (8 atoms, 576 k-points): 39 s on 4 vCPUs (AMD EPYC)."]}}